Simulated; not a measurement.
{"formula": "Hf5CuZn4", "space_group": "P4/mmm", "property": "relaxed structure and formation energy", "method": {"name": "r²SCAN", "program": "dft", "known_error": "On alloys and other crystals with few anions or none in our tests, it missed measured formation enthalpies by 0.05 eV per atom and volumes by 1.5% on average. Its competing phases and elements may have used any of our builds. Put on one zero, their energies agreed within 0.13 meV per atom in nine of ten, but about one magnetic run in fifty ended in another state."}, "notes": ["A learned potential took the relaxation's first steps, and DFT finished it. No distortion of lower symmetry was looked for, except any that an order of spins or orbitals brings, so the crystal may be unstable against one.", "The values with spin–orbit coupling rest on a further run, with no atom moved and the spins started along c. All the others leave it out.", "The hull is built from a list of measured and predicted phases of these elements, in the same method. Most of those were relaxed by a learned potential and then loosely by DFT, which in a few left the potential's cell as it was.", "In our tests the cohesive energies of 22 transition metals missed by 0.4 eV per atom on average, and a compound carries its elements' errors in proportion.", "The states at the Fermi level are averaged over about 0.1 eV.", "A label such as Hf1 counts that element's sites, in the structure's order.", "The formation energy is relative to hcp Hf, fcc Cu and hcp Zn.", "Our list of phases has no other structure of this formula, so none was compared."], "caution": "Some of these results are doubtful; see the notes after them.", "structure": {"cell": {"a": 3.269, "c": 16.351}, "sites": [["Hf", "1a", 0, 0, 0], ["Hf", "2g", 0, 0, 0.2014], ["Hf", "2g", 0, 0, 0.4037], ["Cu", "1d", 0.5, 0.5, 0.5], ["Zn", "2h", 0.5, 0.5, 0.1006], ["Zn", "2h", 0.5, 0.5, 0.3024]], "relaxed_in": "r²SCAN", "before_relaxation": {"source": "a calculated one from the Alexandria database", "space_group": "P4/mmm", "cell": {"a": 3.286, "c": 16.522}, "sites": [["Hf", "1a", 0, 0, 0], ["Hf", "2g", 0, 0, 0.2012], ["Hf", "2g", 0, 0, 0.403], ["Cu", "1d", 0.5, 0.5, 0.5], ["Zn", "2h", 0.5, 0.5, 0.1006], ["Zn", "2h", 0.5, 0.5, 0.3025]]}}, "values": {"formation_energy_eV_per_atom": -0.199, "energy_above_hull_meV_per_atom": 36, "cohesive_energy_eV_per_atom": 4.36, "band_gap_eV": 0.0, "states_at_fermi_level_per_eV_per_atom": 0.52, "unenhanced_sommerfeld_coefficient_mJ_per_K2_per_mol_of_atoms": 1.23, "density_g_per_cm3": 11.57, "volume_Å3_per_atom": 17.48, "magnetic_order": "antiferromagnetic", "kind_of_order_is_decided_in_this_method": false, "net_moment_μB_per_formula_unit": 0.0, "formation_energy_with_spin_orbit_eV_per_atom": -0.201, "band_gap_with_spin_orbit_eV": 0.0, "states_at_fermi_level_with_spin_orbit_per_eV_per_atom": 0.53, "dimensions_of_bonding": 3, "is_polar": false, "nearest_neighbours_Å": {"Hf–Cu": 2.8, "Hf–Zn": 2.84}, "neighbours": {"Hf1": "8 Zn at 2.84 Å and 6 Hf (4 at 3.27 and 2 at 3.29 Å)", "Hf2": "8 Zn at 2.84 Å and 6 Hf (4 at 3.27, 1 at 3.29 and 1 at 3.31 Å)", "Hf3": "4 Cu at 2.80 Å, 4 Zn at 2.84 Å and 6 Hf (1 at 3.15, 4 at 3.27 and 1 at 3.31 Å)", "Cu": "8 Hf at 2.80 Å, 2 Zn at 3.23 Å and 4 Cu at 3.27 Å", "Zn1": "8 Hf at 2.84 Å and 6 Zn (4 at 3.27, 1 at 3.29 and 1 at 3.30 Å)", "Zn2": "8 Hf at 2.84 Å, 1 Cu at 3.23 Å and 5 Zn (4 at 3.27 and 1 at 3.30 Å)"}, "lowest_mixture_of_other_formulas": [{"formula": "Hf2Zn", "space_group": "I4/mmm", "share_of_atoms": 0.375, "formation_energy_eV_per_atom": -0.202, "structure_is_from": "the Materials Project"}, {"formula": "Hf6Zn7", "space_group": "R-3m", "share_of_atoms": 0.325, "formation_energy_eV_per_atom": -0.256, "structure_is_from": "OQMD"}, {"formula": "HfCuZn", "space_group": "P-62m", "share_of_atoms": 0.3, "formation_energy_eV_per_atom": -0.256, "structure_is_from": "Alexandria"}], "energy_above_that_mixture_meV_per_atom": 36}, "notes_on_the_results": {"notes": ["The magnetic order is undecided, since the lowest states are too close to rank with confidence. DFT often gives a metal weak moments that the real one lacks, so this one's may not be real."]}, "run_times": {"relaxation_and_ground_state": ["The learned potential PET-MAD, first guess at the structure, which DFT may not use (10 atoms): 12 s on 4 vCPUs (AMD EPYC).", "r²SCAN single point, 5 runs (10 atoms): from 8 s (256 k-points, light settings) to 66 s (256 k-points, spin-polarised, light settings) on 4 vCPUs, summing to 2.9 min.", "r²SCAN single point, 11 runs (20 atoms, spin-polarised): from 13 s to 60 s (both of those: 128 k-points, light settings) on 16 vCPUs, summing to 6.0 min.", "r²SCAN relaxation (10 atoms, 256 k-points, spin-polarised, 4 steps): 14 s on 16 vCPUs (AMD EPYC).", "r²SCAN single point with band energies (20 atoms, 242 k-points, bands at 108 k-points, spin-polarised): 2.3 min on 16 vCPUs (Intel Xeon).", "r²SCAN single point with density of states (20 atoms, 81 k-points, 648-point k-mesh for the density of states, spin-polarised): 42 s on 16 vCPUs (AMD EPYC).", "r²SCAN+SOC single point with density of states (20 atoms, 81 k-points, 648-point k-mesh for the density of states): 2.6 min on 16 vCPUs (AMD EPYC).", "Together these used 3.3 vCPU-hours."]}}